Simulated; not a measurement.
{"formula": "SmCoSi", "space_group": "P4/nmm", "property": "Bader charges", "method": {"name": "r²SCAN, with Bader's analysis of the density", "program": "our DFT code", "known_error": "In our tests on ten compounds of lanthanides with 4f in the core, our DFT code's charge on the lanthanide was 0.03 to 0.08 e higher than VASP's, and no other element's differed by more."}, "notes": ["A Bader charge is not an oxidation state: in a salt it's usually smaller, and in an alloy it also counts how the atoms share the space.", "Our own script averages the atoms' charges, and gives any maximum of the density on a bond between two like atoms of a non-metal or metalloid to those atoms.", "Electrons between the atoms, as in an electride, count as an atom's unless the density has a maximum there.", "The remaining notes are on the crystal's structure and ground state.", "Sm is calculated as trivalent, with its 4f electrons held in the core, so their moment and levels are left out. Its PAW file is pslibrary's, regenerated with an added f projector that was set by agreement with VASP.", "r²SCAN can give a metal moments that are too large, or that the real one lacks, and can choose the wrong order."], "caution": "The crystal's structure or ground state is in some doubt; see the notes after the results.", "structure": {"origin_choice": 2, "cell": {"a": 4.03, "c": 6.784}, "sites": [["Sm", "2c", 0.25, 0.25, 0.3116], ["Co", "2a", 0.75, 0.25, 0], ["Si", "2c", 0.25, 0.25, 0.8243]], "relaxed_in": "r²SCAN", "starting_structure": "a calculated one from the Materials Project"}, "values": {"mean_charges_e": {"Sm": 1.33, "Co": -0.56, "Si": -0.77}, "mean_basin_volumes_Å3": {"Sm": 20.7, "Co": 13.5, "Si": 20.8}}, "ground_state": {"method": "r²SCAN", "program": "our DFT code", "energy_above_hull_meV_per_atom": 0, "magnetic_order_without_4f_moments": "antiferromagnetic"}, "notes_on_the_results": {"notes": ["The remaining notes are on the crystal's structure and ground state.", "Learned potentials relaxed some other structures of this formula and put them higher, and DFT didn't calculate them, so one may still be lower.", "In its magnetic order, a distortion strains the crystal by up to 0.9%, which is averaged out in the structure that is given."]}, "run_times": {"this_property": ["Our DFT code, r²SCAN single point with Bader charges (12 atoms, 420 k-points, spin-polarised): 42 s on 16 vCPUs (AMD EPYC)."]}}